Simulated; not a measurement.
{"formula": "Cu2Sb", "space_group": "P4/nmm", "property": "relaxed structure and ground state", "method": {"name": "PBE", "program": "VASP 6.6.1", "in_general": "The crystal is relaxed with density functional theory in VASP, a plane-wave PAW code, using PBE, a GGA functional, with spin. DFT starts from a learned potential's guess (PET-MAD or PET-OMat) where that lies near the starting structure, and from the starting structure too where the guess goes far. A few collinear magnetic orders are tried wherever a moment survives, and the relaxation keeps the starting symmetry unless such an order lowers it. All this is at 0 K, for perfectly ordered crystals, without zero-point energy, spin–orbit coupling, a Hubbard U or long-range dispersion forces. VASP gives the energies, forces and stresses, and our own optimiser moves the atoms and the cell, with the stress corrected for the finite cutoff."}, "structure": {"origin_choice": 2, "cell": {"a": 4.031, "c": 6.161}, "sites": [["Cu", "2a", 0.75, 0.25, 0], ["Cu", "2c", 0.25, 0.25, 0.265], ["Sb", "2c", 0.25, 0.25, 0.6989]], "relaxed_in": "PBE", "starting_structure": "a measured one from the Crystallography Open Database", "before_relaxation": {"space_group": "P4/nmm", "origin_choice": 2, "cell": {"a": 4.001, "c": 6.104}, "sites": [["Cu", "2a", 0.75, 0.25, 0], ["Cu", "2c", 0.25, 0.25, 0.27], ["Sb", "2c", 0.25, 0.25, 0.7]]}}, "values": {"volume_Å3_per_atom": 16.68, "density_g_per_cm3": 8.26, "formation_energy_eV_per_atom": 0.024, "band_gap_eV": 0.0, "magnetic_order": "none"}, "measured": ["Measured at an unlisted temperature: a = 4.001 Å and c = 6.104 Å (Zeitschrift für Kristallographie 171, 23, 1985; COD 9008317). The relaxed volume is 2.5% larger. In the measured cell, the relaxed fractional coordinates put every atom within 0.04 Å of its measured place."], "notes_on_the_results": {"notes": ["Relaxed Cu₂Sb: space group P4/nmm, 6 atoms in the primitive cell, 16.68 Å³ per atom, 8.26 g/cm³", "Neighbours: Cu1 has 8 Cu (4 at 2.59 and 4 at 2.85 Å) and 4 Sb at 2.74 Å [cuboctahedron]. Cu2 has 4 Cu at 2.59 Å and 5 Sb (1 at 2.67 and 4 at 2.86 Å). Sb has 9 Cu (1 at 2.67, 4 at 2.74 and 4 at 2.86 Å). The shortest Sb–Sb distance is 3.76 Å.", "Formation energy: 0.024 eV per atom, from fcc Cu (space group Fm-3m) and rhombohedral Sb (space group R-3m).", "Magnetism: no moments. No lower state came from starting with parallel spins.", "Band gap (PBE): none, so it is a metal. The density of states at the Fermi level, averaged over about 0.1 eV, is 0.31 per eV per atom."]}, "run_times": {"this_calculation": ["VASP, PBE single point, 4 runs (6 atoms): from 21 s (256 k-points, light settings) to 39 s (256 k-points, spin-polarised, light settings) on 16 vCPUs, summing to 2.1 min.", "The learned potential PET-OMat, finite-difference Hessian to precondition DFT's relaxation, 2 runs (6 atoms): 9 to 12 s each on 4 vCPUs (AMD EPYC).", "VASP, PBE relaxation, 2 runs (6 atoms): 59 s (192 k-points, 3 steps) and 59 s (490 k-points, 2 steps) on 16 vCPUs.", "VASP, PBE single point with band energies (6 atoms, 490 k-points, bands at 123 k-points): 66 s on 16 vCPUs (AMD EPYC).", "Together these used 84 vCPU-minutes."]}}